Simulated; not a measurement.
{"property": "hyperfine couplings of a paramagnetic defect, as ESR and ENDOR would see them", "host": "bixbyite Y₂O₃", "formula": "Y2O3", "defect": "Hf on a site of Y", "symbol": "Hf_Y", "charge": 0, "spin_S": "1/2", "lies_on": "site 1 of Y's 2 kinds (6 O at a mean 2.28 Å in the crystal)", "method": "Every coupling is calculated by DFT, and not measured, in the plane-wave PAW program VASP 6.6.1 (a patched build), with the tensors as in Szász, Hornos, Marsman and Gali (Phys. Rev. B 88, 075202). Each is under its method's name: the screened hybrid HSE06; DD-PBE0, an unscreened hybrid with a share of 1/ε∞ = 0.267 of exact exchange (with ε∞ from r²SCAN in our DFT code); the meta-GGA r²SCAN; or the GGA PBEsol. With less exact exchange a trapped carrier tends to spread further. The cell has 160 sites, on r²SCAN's lattice from our DFT code, with the Γ point alone, a cutoff of 400 eV and the PAW files Hf_sv, O and Y_sv. The starting structure and the spin came from an earlier search over sites, shapes and spins, in r²SCAN and HSE06 in our DFT code. HSE06 relaxed it at that spin, aiming at forces under 0.05 eV/Å. Each method was then made self-consistent at that one structure and spin, from HSE06's orbitals. The contact term includes VASP's perturbative term for the core's polarisation at O, which VASP finds with a GGA's potential in every method. It leaves out the frozen core's polarisation at Hf and Y. No quadrupole coupling is given for Hf, as the field gradient there depends too much on the PAW file or on spin–orbit coupling. The calculation is scalar-relativistic, with no spin–orbit coupling, and so has no g shift and no orbital term. It has no vibrations either. Nuclear spins, moments and abundances are from EasySpin's table, after Stone (IAEA INDC(NDS)-0658 and 0650).", "lab_check": "Couplings of a host's own d metal, or of a guest like it, with spin in its d shell are hardly checked, and may be as poor as those of other transition metals. For transition-metal guests' own nuclei, the method missed its check against 28 measured couplings: HSE06's median error in a coupling's size was 39%, with 8 within 30%. DD-PBE0's was 39%, r²SCAN's 51% and PBEsol's 48%. Even the 16 d³ and d⁵ ions of V to Fe, which have little orbital moment, were all too small in size in HSE06, by 30 to 57%. The 5 d⁷ and d⁸ ions of Co, Ni and Cu, whose orbital term is left out, were all too large, by 15 to 216%. For nuclei other than transition-metal guests' own, the method passed its check against 73 measured couplings of 45 centres: HSE06's median error in a coupling's size was 7%, with 65 within 30%. DD-PBE0's was 7%, r²SCAN's 10% and PBEsol's 19%. HSE06's median error in 16 measured quadrupole couplings' sizes was 8%, and 58 of 71 centres had the point group of their source's model. Signs weren't checked, and many of the measured values were read from abstracts or from others' tables. Another 8 measured centres have no finished calculation.", "known_error": "In tests in HSE06 on a few centres, the largest coupling of the atom with the most spin changed by up to 7% in a cell twice as large (5 centres, in SiC, AlN, Si₃N₄ and HfO₂), by up to 3% with a higher cutoff and finer grids (9 centres), and by under 1% when relaxed further (10). In the first two of those tests, weaker couplings changed by up to 11% and 6%. All of those were at the Γ point. For five more centres in smaller cells of InGaZnO₄, In₂O₃ and ZnO, three of them at a mean-value point, the higher cutoff and finer grids changed none by over 4%. In narrower gaps the spin reaches further, and the errors are larger: for Se⁺ in Si, in PBEsol, 512 sites on a mesh changed the nearest Si's coupling by about 20%, and a weaker one by over a factor of two. Each PAW file was tested on a few small radicals or free ions, against all-electron X2C in PySCF in the same functional, with the coupling's operator by our own code. Each isotope below has VASP's error in a for the worst test with s-like spin, and for the worst with pure p or d spin, whose a comes from polarisation alone, where there was such a test. Those errors are percentages of the all-electron HSE06 value, and a positive one lies on the side away from zero. With p or d spin, much of r²SCAN's and PBEsol's difference from HSE06 in a is this error in the core's treatment, so b and the atoms' spins compare the functionals more fairly. The field gradients weren't tested in that way. Quadrupole couplings of B, Zn, Ga, Ge and In may be somewhat off. Searching 61 defects again, with three times the random moves, found a lower state at 7 of their 183 stable charges (4%).", "definitions": "Couplings are for H = S·A·I, with the state's whole spin S, and include the sign of the isotope's magnetic moment. The isotropic part a is the contact term. The axial part b is half of the dipolar principal value of largest size, so an axial tensor has a + 2b along its axis and a − b across it. At g = 2, 28.0 MHz splits a line by 1 mT. Vzz is the electric field gradient's principal value of largest size, and η is |Vxx − Vyy|/|Vzz|. In the methods other than HSE06, b and Vzz are from the principal values whose axes lie nearest to HSE06's. An atom's spin is the net spin, in electrons, of all the space that is nearer to it than to any other atom, so a vacancy's is shared among its neighbours. The parts by angular momentum are those within its PAW sphere, which misses much of a diffuse orbital and can take in some of a neighbour's. Places are in Å from the defect's middle. They and the axes are in the Cartesian frame of the primitive cell below. A small v is a vacancy.", "notes": ["Spin lies in the d shell of Y. Except in high-spin d⁵ and octahedral d³, the missing orbital term can change its couplings by up to a factor of three, or even their sign."], "structure_in_HSE06": {"in_words": "One Hf lies on a 6-fold site of Y, with 6 O at 2.06 to 2.14 Å.", "atoms_as_element_x_y_z_spin": ["Hf 0.00 0.00 0.00 0.00", "O 0.86 1.31 1.34 0.06", "O 1.31 0.93 -1.38 0.00", "O 1.39 -1.33 0.91 0.00", "O -1.40 1.32 -0.92 0.00", "O -1.32 -0.92 1.39 0.00", "O -0.93 -1.40 -1.32 0.00"]}, "spin_on_all_atoms_by_element": {"HSE06": {"Hf": 0.01, "O": 0.39, "Y": 0.6}, "DD-PBE0": {"Hf": 0.0, "O": 0.39, "Y": 0.6}, "r²SCAN": {"Hf": 0.01, "O": 0.4, "Y": 0.6}, "PBEsol": {"Hf": 0.01, "O": 0.41, "Y": 0.59}}, "isotopes": {"¹⁷⁷Hf": {"I": "7/2", "γ/2π_MHz/T": 1.728, "Q_barn": 3.37, "natural_abundance_percent": 18.6, "tests_on_radicals": {"with pure d spin": "none", "with s-like spin": {"all_electron_a_in_HSE06_MHz": 511, "VASP's_error_percent": {"HSE06": 10, "r²SCAN": 10, "PBEsol": 12}}, "VASP's_error_in_b_in_HSE06_percent": -7}}, "⁸⁹Y": {"I": "1/2", "γ/2π_MHz/T": -2.095, "natural_abundance_percent": 100.0, "tests_on_radicals": {"with pure d spin": "none", "with s-like spin": {"all_electron_a_in_HSE06_MHz": -782, "VASP's_error_percent": {"HSE06": 3, "r²SCAN": 4, "PBEsol": 3}}, "VASP's_error_in_b_in_HSE06_percent": 8}}, "¹⁷O": {"I": "5/2", "γ/2π_MHz/T": -5.774, "Q_barn": -0.0256, "natural_abundance_percent": 0.038, "tests_on_radicals": {"with s-like spin": {"all_electron_a_in_HSE06_MHz": -275, "VASP's_error_percent": {"HSE06": 3, "r²SCAN": 15, "PBEsol": 6}}, "with pure p spin": {"all_electron_a_in_HSE06_MHz": -58.8, "VASP's_error_percent": {"HSE06": 5, "r²SCAN": 69, "PBEsol": 19}}, "VASP's_error_in_b_in_HSE06_percent": 2}}}, "about_the_shells": "No symmetry was imposed on the runs. The approximate point group has those of the crystal's operations that keep the nearby atoms within 0.07 Å (0.2 Å in a flexible network, if its bonds match), and the main spins and their couplings within 15%, in HSE06 or on a mesh if one was run. Spins and tensors are averaged over it, since the supercell and its k-point often have less symmetry than the defect. Where they split like nuclei by more than that, the group found is too low. A shell is the nuclei of one element that lie about as far from the defect's middle and whose principal values match within about 5% of the largest, by symmetry or by chance. Its values are their mean, and its place, neighbours and axis are those of one of them. Only the defect's own atoms, those with the most spin and the most strongly coupled are given, and none that lies nearly as close to the defect's image in the next cell. The values are for one frozen structure, whose spin can be gathered on fewer atoms than ESR finds. A real centre that hops or tunnels between like distortions shows their average, and one on another of the host's sites may differ.", "approximate_point_group": "C1", "shells": [{"nucleus": "¹⁷⁷Hf", "count": 1, "role": "the defect's own", "place_Å": "0.00 0.00 0.00", "from_the_nearest_atom_with_the_most_spin_Å": 3.5, "neighbours": "6 O at 2.06 to 2.14 Å", "spin_on_each_atom": {"HSE06": 0.005, "DD-PBE0": 0.004, "r²SCAN": 0.005, "PBEsol": 0.006}, "spin_in_its_sphere_in_HSE06": {"d": 0.004}, "isotropic_a_MHz": {"HSE06": 16.6, "DD-PBE0": 16.0, "r²SCAN": 18.5, "PBEsol": 28.8}, "axial_b_MHz": {"HSE06": 0.22, "DD-PBE0": 0.23, "r²SCAN": 0.22, "PBEsol": 0.16}, "principal_values_in_HSE06_MHz": [17.0, 16.4, 16.3], "axis_of_b_in_HSE06": "0.35 0.76 0.55"}, {"nucleus": "⁸⁹Y", "count": 1, "role": "the one with the most spin in HSE06", "place_Å": "2.58 2.36 0.11", "neighbours": "6 O at 2.23 to 2.43 Å", "spin_on_each_atom": {"HSE06": 0.167, "DD-PBE0": 0.168, "r²SCAN": 0.163, "PBEsol": 0.148}, "spin_in_its_sphere_in_HSE06": {"s": 0.008, "p": 0.027, "d": 0.074, "f": 0.005}, "isotropic_a_MHz": {"HSE06": -36.2, "DD-PBE0": -36.5, "r²SCAN": -33.4, "PBEsol": -36.5}, "axial_b_MHz": {"HSE06": -3.5, "DD-PBE0": -3.58, "r²SCAN": -3.71, "PBEsol": -3.05}, "principal_values_in_HSE06_MHz": [-43.2, -33.4, -32.0], "axis_of_b_in_HSE06": "-0.51 0.47 0.72"}, {"nucleus": "⁸⁹Y", "count": 1, "place_Å": "0.07 2.74 2.96", "from_the_nearest_atom_with_the_most_spin_Å": 3.82, "neighbours": "6 O at 2.24 to 2.38 Å", "spin_on_each_atom": {"HSE06": 0.158, "DD-PBE0": 0.158, "r²SCAN": 0.154, "PBEsol": 0.141}, "spin_in_its_sphere_in_HSE06": {"s": 0.007, "p": 0.025, "d": 0.072, "f": 0.004}, "isotropic_a_MHz": {"HSE06": -31.0, "DD-PBE0": -31.3, "r²SCAN": -28.3, "PBEsol": -31.5}, "axial_b_MHz": {"HSE06": -3.29, "DD-PBE0": -3.36, "r²SCAN": -3.48, "PBEsol": -2.87}, "principal_values_in_HSE06_MHz": [-37.5, -28.3, -27.0], "axis_of_b_in_HSE06": "0.74 0.44 -0.51"}, {"nucleus": "⁸⁹Y", "count": 1, "place_Å": "0.08 5.25 0.08", "from_the_nearest_atom_with_the_most_spin_Å": 3.82, "neighbours": "6 O at 2.27 to 2.36 Å", "spin_on_each_atom": {"HSE06": 0.12, "DD-PBE0": 0.12, "r²SCAN": 0.121, "PBEsol": 0.117}, "spin_in_its_sphere_in_HSE06": {"s": 0.007, "p": 0.013, "d": 0.063, "f": 0.002}, "isotropic_a_MHz": {"HSE06": -29.0, "DD-PBE0": -28.8, "r²SCAN": -27.0, "PBEsol": -35.5}, "axial_b_MHz": {"HSE06": -1.36, "DD-PBE0": -1.4, "r²SCAN": -1.31, "PBEsol": -1.23}, "principal_values_in_HSE06_MHz": [-31.7, -27.6, -27.6], "axis_of_b_in_HSE06": "-0.58 0.60 -0.55"}, {"nucleus": "⁸⁹Y", "count": 1, "place_Å": "2.95 5.23 2.59", "from_the_nearest_atom_with_the_most_spin_Å": 3.81, "neighbours": "6 O at 2.24 to 2.38 Å", "spin_on_each_atom": {"HSE06": 0.131, "DD-PBE0": 0.131, "r²SCAN": 0.127, "PBEsol": 0.118}, "spin_in_its_sphere_in_HSE06": {"s": 0.005, "p": 0.019, "d": 0.06, "f": 0.004}, "isotropic_a_MHz": {"HSE06": -21.9, "DD-PBE0": -22.1, "r²SCAN": -19.1, "PBEsol": -23.1}, "axial_b_MHz": {"HSE06": -2.64, "DD-PBE0": -2.69, "r²SCAN": -2.79, "PBEsol": -2.33}, "principal_values_in_HSE06_MHz": [-27.2, -19.8, -18.7], "axis_of_b_in_HSE06": "0.49 0.71 0.50"}, {"nucleus": "¹⁷O", "count": 1, "place_Å": "3.93 3.92 0.99", "from_the_nearest_atom_with_the_most_spin_Å": 2.24, "neighbours": "4 Y at 2.22 to 2.29 Å", "spin_on_each_atom": {"HSE06": 0.066, "DD-PBE0": 0.067, "r²SCAN": 0.065, "PBEsol": 0.059}, "spin_in_its_sphere_in_HSE06": {"s": 0.002, "p": 0.014}, "isotropic_a_MHz": {"HSE06": -15.3, "DD-PBE0": -15.7, "r²SCAN": -17.5, "PBEsol": -13.3}, "core's_part_of_a_in_HSE06_MHz": 2.22, "axial_b_MHz": {"HSE06": -3.57, "DD-PBE0": -3.67, "r²SCAN": -3.93, "PBEsol": -2.92}, "principal_values_in_HSE06_MHz": [-22.5, -12.0, -11.6], "axis_of_b_in_HSE06": "0.93 0.17 -0.32", "quadrupole_coupling_eQVzz/h_MHz": {"HSE06": -0.85, "DD-PBE0": -0.86, "r²SCAN": -0.91, "PBEsol": -0.85}, "η_in_HSE06": 0.85}, {"nucleus": "¹⁷O", "count": 1, "place_Å": "0.86 1.31 1.34", "from_the_nearest_atom_with_the_most_spin_Å": 2.37, "neighbours": "1 Hf at 2.06 Å and 3 Y at 2.30 to 2.37 Å", "spin_on_each_atom": {"HSE06": 0.06, "DD-PBE0": 0.06, "r²SCAN": 0.058, "PBEsol": 0.052}, "spin_in_its_sphere_in_HSE06": {"s": 0.002, "p": 0.01}, "isotropic_a_MHz": {"HSE06": -16.9, "DD-PBE0": -17.3, "r²SCAN": -18.8, "PBEsol": -15.1}, "core's_part_of_a_in_HSE06_MHz": 1.48, "axial_b_MHz": {"HSE06": -2.72, "DD-PBE0": -2.8, "r²SCAN": -3.02, "PBEsol": -2.24}, "principal_values_in_HSE06_MHz": [-22.3, -14.3, -14.0], "axis_of_b_in_HSE06": "0.30 0.93 0.20", "quadrupole_coupling_eQVzz/h_MHz": {"HSE06": -0.94, "DD-PBE0": -0.95, "r²SCAN": -1.01, "PBEsol": -0.96}, "η_in_HSE06": 0.5}, {"nucleus": "¹⁷O", "count": 1, "place_Å": "1.39 4.33 3.93", "from_the_nearest_atom_with_the_most_spin_Å": 4.47, "neighbours": "4 Y at 2.21 to 2.29 Å", "spin_on_each_atom": {"HSE06": 0.066, "DD-PBE0": 0.067, "r²SCAN": 0.065, "PBEsol": 0.058}, "spin_in_its_sphere_in_HSE06": {"s": 0.002, "p": 0.014}, "isotropic_a_MHz": {"HSE06": -14.7, "DD-PBE0": -15.1, "r²SCAN": -16.8, "PBEsol": -12.5}, "core's_part_of_a_in_HSE06_MHz": 2.23, "axial_b_MHz": {"HSE06": -3.55, "DD-PBE0": -3.65, "r²SCAN": -3.91, "PBEsol": -2.91}, "principal_values_in_HSE06_MHz": [-21.8, -11.3, -10.9], "axis_of_b_in_HSE06": "-0.22 0.29 0.93", "quadrupole_coupling_eQVzz/h_MHz": {"HSE06": -0.9, "DD-PBE0": -0.91, "r²SCAN": -0.96, "PBEsol": -0.89}, "η_in_HSE06": 0.92}], "agreement_between_methods": {"about": "Each is against HSE06. The overlap is 1 − Σ|s − s′|/Σ(|s| + |s′|) over all atoms, and is 1 where their spins are the same. The counts and the mean are over the shells above that have a principal value of 5 MHz or more in HSE06, and the mean is of the changes' sizes, in the principal value whose axis lies nearest to that of HSE06's largest. DD-PBE0 has nearly HSE06's share of exact exchange in this host, so their agreement is little test.", "DD-PBE0": {"overlap_of_the_atoms'_spins": 0.99, "shells_with_the_same_sign_of_a": "8 of 8", "same_strongest_shell": true, "mean_change_in_the_largest_principal_value_percent": 2}, "r²SCAN": {"overlap_of_the_atoms'_spins": 0.98, "shells_with_the_same_sign_of_a": "8 of 8", "same_strongest_shell": true, "mean_change_in_the_largest_principal_value_percent": 9}, "PBEsol": {"overlap_of_the_atoms'_spins": 0.91, "shells_with_the_same_sign_of_a": "8 of 8", "same_strongest_shell": true, "mean_change_in_the_largest_principal_value_percent": 17}}, "host_crystal": {"space_group": "Ia-3", "primitive_cell_Å": ["5.3045 5.3045 5.3045", "5.3045 -5.3045 -5.3045", "-5.3045 5.3045 -5.3045"], "supercell_matrix": [[-1, 1, 0], [0, -1, 1], [1, 2, 1]], "nearest_image_Å": 15}, "run_times": ["a rough start in PBEsol or PBEsol+U, an HSE06 relaxation, and the couplings in HSE06 and then in the three other methods, in VASP (160 atoms): 5,351 s on 32 vCPUs (Intel Xeon)."]}